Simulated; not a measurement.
{"material": "amorphous Sn₇₃Si₂₇ oxide", "family": "amorphous oxide semiconductors", "design": {"base": "Sn", "second": "Si", "second_percent": 27, "third": null, "third_percent": 0, "fourth": null, "fourth_percent": 0}, "nominal_atomic_percent": {"O": 66.67, "Si": 9.0, "Sn": 24.33}, "method": "One cell of this glass, which learned potentials quenched from the melt and DFT then relaxed. One cell's values scatter about the glass's. Springs kept the hot anions from pairing. So fast a quench leaves more disorder than a real glass has, and the composition may really crystallise or unmix. VASP then calculated the cells in r²SCAN+rVV10 at one k-point, without spin. A cell counts as relaxed if no force is over 0.15 eV/Å. A learned potential proposes how the ions follow a strain or a field, and directions in which it slides are pinned. That can leave one cell's modulus a fifth too high. The moduli are Voigt's averages, an upper bound. Neighbours are counted within 1.32 times the cation's usual distance to its three nearest anions, and their means are over the cations. The mean bond length averages each kind of bond's median. The formation energy is from the elements' crystals and molecules, whose runs had their own cutoff and k-meshes, with no correction. The electrons' responses are plain r²SCAN's. ε∞ is from our DFT code, by perturbation theory on a 3×3×3 mesh, with the cells as VASP had relaxed them. The ions' part of κ is VASP's, with Born charges from a finite field at one k-point. The spectrum is VASP's, of independent electrons on a 3×3×3 mesh, with the empty bands raised by HSE06's shift. Tauc's line is fitted where α is 30,000 to 200,000 per cm, and no gap is given where it ends well below the cells' lowest transitions. The index is at 633 nm, from our DFT code's ε∞, with that spectrum's dispersion.", "check_against_measurements": {"summary": "Against measurements on dense films and bulk glasses of oxides and oxynitrides, this method's mean error, and its root-mean-square error in a change, were: density 1% low and 5% (45 cases); Young's modulus 18% low and 21% (29 cases); index 1% high and 3% (34 cases); dielectric constant κ 3% low and 37% (76 cases); Tauc gap 13% low and 23% (31 cases, and 1 with no value). Over amorphous materials of all sorts, they were 1% high and 2% for 50 bond lengths, and 1% high and 13% for 53 coordination numbers. No formation energy or thermal conductivity was compared. Those cases had ε∞ from VASP's finite field at one k-point, so the index and κ with our DFT code's ε∞ haven't been compared with measurements.", "properties": {"density": {"bar": "met", "least_change_taken_as_resolved": "12%"}, "Young's modulus": {"bar": "missed, with an error in a change of 21% (23% among films), against a bar of 11% and 64% for predicting no change", "least_change_taken_as_resolved": "26%"}, "refractive index": {"bar": "missed, with an error in a change of 4.1% among films, against a bar of 3.5% and 19% for predicting no change", "least_change_taken_as_resolved": "7%"}, "dielectric constant κ": {"bar": "missed, with an error in a change of 37% (45% among films), against a bar of 15% and 90% for predicting no change", "least_change_taken_as_resolved": "57%"}, "mean bond length": {"bar": "missed, with an error in a change of 2.7% among films, against a bar of 2% and 22% for predicting no change", "least_change_taken_as_resolved": "4%"}, "mean coordination number": {"bar": "missed, with an error in a change of 13% (15% among films), against a bar of 10% and 69% for predicting no change", "least_change_taken_as_resolved": "17%"}}}, "atoms_in_the_cell": {"O": 68, "Si": 9, "Sn": 25}, "density_g_per_cm3": 5.41, "youngs_modulus_gpa": 114.593, "mean_coordination": 5.353, "mean_bond_length_angstrom": 1.973, "formation_energy_ev_per_atom": -2.028, "static_dielectric_constant": 11.19, "refractive_index": 1.936, "bulk_modulus_gpa": 84.136, "shear_modulus_gpa": 45.009, "electronic_dielectric_constant": 3.615, "hse06_gap_between_levels_at_gamma_ev": 2.796, "failures": [], "structure_from_the_learned_potential": {"cubic_cell_side_angstrom": 11.008, "positions_angstrom": {"O": [[6.504, 2.204, 1.68], [9.236, 6.495, 6.504], [7.602, 4.578, 6.057], [5.617, 3.793, 3.685], [10.622, 3.948, 4.62], [1.695, 10.782, 7.839], [6.304, 4.602, 1.189], [7.381, 7.525, 2.459], [9.367, 7.489, 0.871], [4.47, 5.892, 6.246], [1.214, 10.708, 10.396], [9.107, 2.208, 3.428], [9.337, 2.214, 6.121], [9.469, 10.072, 10.101], [9.999, 10.865, 1.784], [8.671, 10.367, 3.797], [0.898, 4.814, 8.967], [5.079, 0.177, 5.689], [9.482, 6.045, 9.337], [4.508, 8.532, 7.065], [5.3, 2.799, 6.489], [6.917, 8.624, 5.986], [8.616, 1.61, 0.417], [3.172, 8.812, 10.258], [8.763, 4.277, 0.279], [2.919, 1.618, 6.213], [3.617, 1.783, 3.579], [0.57, 2.605, 7.506], [2.572, 6.373, 0.183], [3.695, 0.609, 10.332], [1.566, 3.309, 2.585], [9.305, 3.641, 8.435], [6.343, 6.239, 4.544], [0.077, 8.432, 2.547], [0.345, 1.335, 4.702], [5.418, 9.114, 3.805], [6.179, 1.693, 9.881], [2.127, 7.374, 8.052], [2.75, 10.268, 4.199], [4.685, 10.507, 1.724], [4.033, 3.219, 1.538], [9.059, 5.346, 2.949], [3.239, 7.503, 4.757], [0.449, 8.056, 10.423], [4.507, 0.814, 8.064], [4.796, 7.618, 0.978], [6.736, 4.474, 9.378], [0.766, 7.026, 5.406], [5.722, 10.031, 9.626], [2.121, 4.569, 6.628], [7.108, 6.787, 10.666], [9.748, 1.126, 8.548], [2.771, 2.963, 8.744], [8.037, 8.615, 8.64], [6.644, 6.567, 8.072], [0.343, 2.293, 10.383], [7.55, 9.981, 1.449], [10.59, 8.752, 8.088], [9.272, 10.047, 6.241], [9.243, 7.851, 4.35], [0.717, 9.51, 5.357], [1.448, 6.32, 2.944], [6.582, 0.66, 3.806], [0.104, 5.276, 0.932], [2.207, 1.087, 1.457], [4.645, 6.469, 9.665], [7.116, 10.872, 7.385], [2.393, 8.729, 1.874]], "Si": [[3.783, 7.305, 10.776], [5.153, 0.539, 9.51], [9.967, 2.402, 7.586], [2.814, 2.355, 2.288], [5.523, 3.463, 2.145], [6.189, 6.037, 9.562], [10.129, 2.373, 4.655], [4.484, 1.422, 6.575], [1.635, 3.818, 7.941]], "Sn": [[9.154, 8.917, 2.474], [1.508, 8.981, 8.923], [5.181, 7.736, 5.319], [1.048, 7.186, 1.136], [7.377, 10.495, 5.333], [2.024, 1.253, 9.271], [1.663, 0.243, 5.631], [0.259, 4.724, 2.927], [8.341, 6.1, 4.689], [8.954, 10.382, 8.163], [2.886, 10.349, 0.783], [10.286, 8.253, 6.077], [10.342, 0.628, 0.016], [2.473, 6.477, 6.378], [10.514, 4.344, 10.243], [5.96, 8.864, 1.856], [6.178, 9.003, 7.953], [5.629, 4.453, 5.509], [8.271, 5.33, 7.851], [4.579, 0.068, 3.726], [7.207, 3.01, 10.877], [1.674, 8.413, 3.857], [8.114, 0.837, 2.364], [9.473, 7.973, 9.929], [7.968, 5.953, 1.286]]}}, "structure_relaxed_by_dft": {"cubic_cell_side_angstrom": 10.976, "positions_angstrom": {"O": [[6.471, 2.205, 1.655], [9.219, 6.475, 6.496], [7.596, 4.536, 6.044], [5.593, 3.756, 3.69], [10.567, 3.957, 4.656], [1.684, 10.76, 7.808], [6.277, 4.612, 1.198], [7.349, 7.504, 2.453], [9.341, 7.462, 0.881], [4.47, 5.868, 6.252], [1.205, 10.67, 10.365], [9.085, 2.236, 3.387], [9.276, 2.167, 6.093], [9.422, 10.039, 10.095], [9.985, 10.837, 1.787], [8.652, 10.344, 3.798], [0.879, 4.8, 8.881], [5.074, 0.178, 5.679], [9.473, 6.027, 9.312], [4.49, 8.535, 7.03], [5.295, 2.791, 6.5], [6.91, 8.597, 5.966], [8.602, 1.61, 0.407], [3.158, 8.797, 10.231], [8.741, 4.266, 0.272], [2.907, 1.624, 6.19], [3.597, 1.778, 3.571], [0.554, 2.592, 7.436], [2.563, 6.344, 0.184], [3.691, 0.619, 10.324], [1.527, 3.303, 2.613], [9.268, 3.615, 8.407], [6.334, 6.212, 4.534], [0.088, 8.424, 2.544], [0.334, 1.338, 4.671], [5.408, 9.093, 3.792], [6.19, 1.673, 9.824], [2.154, 7.357, 8.03], [2.749, 10.242, 4.192], [4.674, 10.486, 1.711], [3.992, 3.231, 1.543], [9.041, 5.323, 2.942], [3.24, 7.474, 4.735], [0.45, 8.027, 10.4], [4.468, 0.792, 8.053], [4.79, 7.59, 0.969], [6.707, 4.449, 9.347], [0.766, 6.999, 5.401], [5.697, 9.974, 9.62], [2.12, 4.539, 6.548], [7.095, 6.769, 10.615], [9.748, 1.103, 8.524], [2.766, 2.959, 8.688], [8.017, 8.57, 8.611], [6.621, 6.54, 8.025], [0.356, 2.296, 10.346], [7.532, 9.963, 1.446], [10.564, 8.725, 8.071], [9.245, 10.022, 6.233], [9.218, 7.818, 4.331], [0.708, 9.49, 5.335], [1.444, 6.297, 2.956], [6.568, 0.685, 3.794], [0.109, 5.254, 0.937], [2.163, 1.086, 1.464], [4.624, 6.467, 9.615], [7.088, 10.853, 7.385], [2.405, 8.7, 1.876]], "Si": [[3.766, 7.289, 10.739], [5.144, 0.523, 9.49], [9.924, 2.379, 7.552], [2.779, 2.357, 2.292], [5.492, 3.465, 2.139], [6.161, 6.014, 9.519], [10.083, 2.375, 4.641], [4.469, 1.417, 6.569], [1.627, 3.797, 7.866]], "Sn": [[9.133, 8.897, 2.479], [1.501, 8.955, 8.895], [5.174, 7.712, 5.301], [1.045, 7.159, 1.143], [7.356, 10.48, 5.329], [2.036, 1.251, 9.239], [1.648, 0.254, 5.608], [0.231, 4.723, 2.945], [8.328, 6.066, 4.686], [8.924, 10.342, 8.151], [2.87, 10.325, 0.792], [10.258, 8.23, 6.061], [10.326, 0.628, 0.017], [2.473, 6.451, 6.357], [10.504, 4.334, 10.207], [5.944, 8.845, 1.843], [6.16, 8.959, 7.937], [5.622, 4.433, 5.506], [8.257, 5.312, 7.833], [4.573, 0.075, 3.716], [7.193, 2.999, 10.839], [1.679, 8.396, 3.85], [8.093, 0.843, 2.351], [9.447, 7.948, 9.912], [7.934, 5.935, 1.281]]}}, "run_times": ["r²SCAN response to a field in our DFT code, 4 runs (99 to 102 atoms): 30 to 35 s each on one H100."]}